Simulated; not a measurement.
{"material": "amorphous Si₈₉Sr₁₁ oxide", "nominal_atomic_percent": {"O": 65.4, "Si": 30.8, "Sr": 3.81}, "how_its_cells_were_made": "The learned potential PET-MAD-S 1.6 cooled 6 melts of about 101 atoms (starting temperature 3900 to 4500 K) at 86 to 99 K/ps, with its pressure corrected to DFT's, to 45% of their starting temperature, and then to 300 K in a few ps. VASP, in r²SCAN+rVV10 without spin, then relaxed each glass's atoms and volume at 0 K. Springs kept the hot anions from pairing. So fast a quench leaves more disorder than a real glass has, and the composition may really crystallise or unmix.", "cell": "Number 5 of 6. One cell's values scatter about the glass's.", "atoms_in_the_cell": {"O": 66, "Si": 31, "Sr": 4}, "structure": {"method": "A learned potential's quench, last relaxed in r²SCAN+rVV10 by our DFT code.", "cubic_cell_side_angstrom": 11.415, "positions_angstrom": {"O": [[4.58, 7.48, 8.21], [10.64, 10.53, 5.36], [5.98, 0.12, 5.54], [8.35, 1.93, 1.81], [1.29, 9.28, 10.08], [2.15, 0.44, 0.39], [0.79, 6.86, 11.09], [6.09, 8.93, 1.57], [0.62, 8.77, 6.65], [3.75, 3.35, 1.21], [5.8, 11.3, 8.6], [10.48, 8.06, 4.61], [10.65, 9.82, 2.83], [9.43, 8.48, 6.94], [1.18, 11.3, 3.73], [1.45, 7.11, 8.52], [6.71, 3.66, 8.88], [8.27, 0.34, 9.17], [0.57, 6.17, 6.24], [5.91, 2.43, 2.32], [5.62, 8.09, 10.52], [4.81, 1.22, 0.18], [3.16, 7.35, 10.44], [10.36, 3.35, 2.34], [5.93, 4.79, 6.9], [5.03, 5.56, 9.96], [4.75, 9.37, 6.42], [2.85, 7.53, 6.27], [3.57, 10.87, 4.65], [8.45, 0.29, 6.45], [9.4, 6.4, 3.12], [7.42, 6.87, 7.47], [1.45, 3.12, 2.31], [10.62, 1.27, 0.65], [6.1, 3.54, 11.37], [5.42, 7.0, 5.73], [3.25, 1.33, 2.83], [6.94, 2.26, 6.87], [6.78, 10.37, 10.85], [0.99, 1.85, 8.63], [10.46, 10.81, 8.06], [10.82, 3.6, 9.69], [7.66, 5.81, 5.08], [9.89, 5.87, 0.1], [9.05, 7.39, 9.43], [4.22, 10.11, 0.16], [0.34, 4.36, 4.39], [8.02, 7.66, 0.42], [4.72, 2.37, 8.48], [3.43, 0.33, 9.61], [10.27, 0.94, 3.37], [0.47, 5.4, 1.84], [6.87, 6.59, 2.62], [2.37, 1.79, 5.2], [7.64, 5.37, 10.51], [2.32, 4.24, 6.17], [3.77, 0.24, 7.1], [11.3, 3.74, 6.97], [10.88, 7.82, 1.67], [7.55, 1.81, 4.34], [7.78, 4.17, 3.09], [9.76, 1.99, 8.02], [3.5, 3.75, 3.89], [8.44, 8.72, 2.78], [4.65, 2.9, 6.12], [7.5, 9.31, 8.49]], "Si": [[2.57, 0.6, 4.11], [7.35, 7.95, 1.88], [8.38, 8.02, 8.07], [5.66, 9.38, 0.08], [7.98, 5.74, 3.49], [0.76, 4.6, 5.95], [9.96, 8.12, 3.05], [4.58, 10.87, 5.91], [6.64, 6.08, 6.29], [6.29, 4.59, 10.11], [11.2, 6.47, 0.85], [5.18, 2.62, 0.89], [11.0, 10.99, 3.85], [4.39, 7.83, 6.65], [0.26, 4.13, 2.81], [8.65, 6.61, 10.79], [3.03, 2.92, 2.6], [10.57, 8.99, 5.93], [4.58, 7.12, 9.76], [4.48, 0.8, 8.47], [9.97, 1.79, 2.02], [1.64, 7.73, 10.02], [7.39, 2.62, 2.95], [3.6, 0.16, 11.24], [7.23, 1.13, 5.78], [7.1, 10.65, 9.28], [11.17, 2.82, 8.32], [5.76, 3.24, 7.42], [1.39, 7.36, 6.94], [9.31, 0.44, 7.84], [3.27, 3.17, 5.42]], "Sr": [[1.17, 2.59, 11.04], [1.35, 10.92, 8.16], [0.28, 10.31, 0.62], [8.73, 2.63, 10.33]]}}, "density": {"method": "The volume that VASP's r²SCAN+rVV10 gave after the learned potential's quench.", "known_error": "It was 4% from the measured density (root mean square) in 45 oxide glasses and dense films.", "g_per_cm3": 2.54}, "thermal_conductivity": {"method": "Calculated by the harmonic theory of Allen and Feldman, in r²SCAN+rVV10 without spin, by our plane-wave PAW DFT code. That relaxed the cell's atoms again at its volume, to 0.003 eV/Å, and found its force constants by perturbation theory, at 500 eV and Γ. They were interpolated to 4×4×4 wavevectors, with the long-ranged forces of the Born charges. A mode's diffusivity sums its couplings to the others by the heat flux, and we gave that sum's delta function a Gaussian's standard deviation of 1.4 meV, which is four spacings of the lower half of the modes. The modes have Bose–Einstein statistics, and the structure is frozen at every temperature. Anharmonicity, the long free paths of sound waves, any electrons' heat and a film's interfaces are left out.", "known_error": "It usually reads low, and it failed its check on films. For about 55 bulk oxide glasses at room temperature, it gave a median 0.8 of the measured value, and 0.65 to 1.1 for eight in ten. About a quarter of those were measured as diffusivities, which we multiplied by our own heat capacities. For 19 oxide and nitride films the median was 0.8 too, but that range was 0.5 to 1.6, and it predicted the changes between one laboratory's films no better than assuming none. In–Zn and In–Ga–Zn oxides read 0.45 to 0.75, and no oxide of Hf or Zr could be checked. Other temperatures are nearly unchecked, and the cold values can be much lower still, as Si₃N₄'s was at 100 K.", "at_300_k_w_per_m_k": 0.959, "along_x_y_and_z_at_300_k_w_per_m_k": [0.909, 1.03, 0.934], "by_temperature_w_per_m_k": {"100 K": 0.492, "150 K": 0.676, "200 K": 0.803, "250 K": 0.893, "300 K": 0.959, "400 K": 1.05, "500 K": 1.11, "600 K": 1.14}}, "dielectric_response": {"method": "Perturbation theory in r²SCAN+rVV10 by our DFT code, on a shifted 2×2×2 mesh, with the ions' part from the harmonic modes at Γ. One soft mode can dominate that part in a cell.", "known_error": "These weren't themselves checked against measurements. In 356 oxide cells both constants were a median 2% above those of a method in VASP, whose static constant erred by about 25% against measured oxides. That one was 1.6 to 1.8 times too high for five of nine films with much La or Zr, and only 0.4 to 0.6 of the four highest measured constants, those of Nb₂O₅, SrTa₂O₆, LaLuO₃ and a bismuth borate.", "electronic_dielectric_constant": 2.27, "static_dielectric_constant": 4.93, "mean_born_charges_e": {"O": -1.67, "Si": 3.25, "Sr": 2.35}}, "run_times": ["r²SCAN+rVV10 relaxation, perturbation theory with a field and Allen–Feldman sums in our DFT code (101 atoms): 518 s on 16 vCPUs (AMD EPYC)."]}